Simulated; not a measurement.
{"formula": "Sc3AlO6", "space_group": "Cmc2_1", "property": "phonon spectrum", "method": {"name": "harmonic phonons by finite displacements in r²SCAN", "program": "The DFT code for the forces and phonopy 4.13 for the interpolation, with our own scripts for the force constants and sums", "known_error": "In our tests of r²SCAN on insulators without moments, the highest optical frequency at Γ, without any longitudinal shift, was typically 1.3% from the measured one (91 crystals) and the entropy at 298 K 1.2% (62), with nine in ten within about 6 and 4%, but one soft polar mode was 30% too low."}, "notes": ["The force constants are from frozen waves at 6 distinct wavevectors, on a superlattice that is at least 10 Å across.", "The LO–TO splitting is from Born charges and ε∞ found by perturbation theory with r²SCAN.", "The optical frequencies at Γ are without the shift of the longitudinal modes.", "The sums over the modes are given whether or not the crystal survives to each temperature, and leave out anharmonicity and thermal expansion.", "An instability between the calculated wavevectors could be missed, as could a weak one to a uniform strain.", "The Debye temperature is that of a Debye spectrum with the same mean frequency, and can lie far from the usual one, which rests on the sound waves.", "The dispersion's lines are in the reciprocal axes of the conventional cell, and run from Γ up to the wave that doubles the primitive cell. A point with * is interpolated, which is least sure for the lowest branches, and can make a real mode imaginary. At ζ = 0 the longitudinal modes have their shift for that direction.", "Wavevectors q are in the reciprocal axes of the conventional cell. After ≡ comes the shortest equivalent one.", "The remaining notes are on the crystal's structure and ground state.", "The gap in r²SCAN is typically 20 to 30% too narrow, by our tests."], "caution": "The crystal's structure or ground state is in some doubt; see the notes after the results.", "values": {"has_imaginary_modes": false, "highest_frequency_cm-1": 848, "optical_frequencies_at_gamma_cm-1": [129, 167, 168, 177, 195, 198, 202, 212, 231, 235, 236, 241, 252, 255, 258, 268, 290, 296, 299, 323, 326, 332, 351, 361, 368, 373, 379, 383, 397, 399, 406, 408, 411, 421, 432, 435, 440, 440, 460, 467, 470, 501, 508, 559, 573, 579, 630, 638, 675, 692, 706, 712, 716, 738, 745, 777, 801], "highest_longitudinal_frequency_at_gamma_cm-1": 848, "frequencies_at_zone_boundary_cm-1": {"q = (1, 0, 0) ≡ (0, 1, 0)": [60, 121, 129, 145, 151, 152, 159, 173, 179, 197, 205, 219, 229, 236, 246, 264, 269, 279, 292, 295, 298, 310, 327, 335, 335, 344, 351, 355, 358, 371, 371, 379, 391, 404, 425, 429, 436, 437, 439, 449, 458, 465, 478, 499, 514, 514, 573, 586, 587, 642, 656, 668, 698, 700, 708, 747, 760, 767, 785, 818], "q = (1/2, 1/2, 0)": [104, 106, 122, 124, 161, 179, 187, 201, 201, 207, 219, 220, 224, 232, 243, 243, 259, 266, 273, 288, 314, 320, 321, 331, 340, 343, 346, 348, 369, 372, 381, 390, 398, 401, 409, 412, 427, 429, 450, 452, 458, 468, 481, 497, 524, 543, 567, 577, 591, 641, 645, 669, 694, 701, 714, 735, 761, 771, 798, 801], "q = (0, 0, 1/2)": [111, 111, 125, 125, 160, 160, 185, 185, 207, 207, 234, 234, 248, 248, 254, 254, 280, 280, 302, 302, 313, 313, 316, 316, 342, 342, 350, 350, 370, 370, 379, 379, 386, 386, 416, 416, 431, 431, 461, 461, 475, 475, 508, 508, 513, 513, 563, 563, 577, 577, 653, 653, 722, 722, 722, 722, 735, 735, 824, 824], "q = (1, 0, 1/2)": [116, 116, 155, 155, 162, 162, 191, 191, 205, 205, 234, 234, 238, 238, 261, 261, 284, 284, 293, 293, 299, 299, 321, 321, 348, 348, 349, 349, 368, 368, 369, 369, 415, 415, 438, 438, 442, 442, 449, 449, 465, 465, 488, 488, 505, 505, 567, 567, 586, 586, 634, 634, 726, 726, 728, 728, 750, 750, 808, 808], "q = (1/2, 1/2, 1/2)": [136, 136, 161, 161, 182, 182, 201, 201, 211, 211, 215, 215, 242, 242, 259, 259, 276, 276, 296, 296, 305, 305, 324, 324, 331, 331, 358, 358, 363, 363, 378, 378, 394, 394, 427, 427, 433, 433, 445, 445, 475, 475, 495, 495, 517, 517, 562, 562, 590, 590, 642, 642, 716, 716, 731, 731, 744, 744, 813, 813]}, "dispersion_cm-1": {"(ζ, 0, 0)": {"ζ = 0": [0, 0, 0, 129, 168, 169, 177, 195, 199, 202, 212, 231, 235, 236, 241, 253, 255, 268, 290, 296, 299, 299, 323, 332, 340, 351, 361, 368, 379, 379, 383, 397, 399, 408, 411, 421, 432, 433, 440, 440, 449, 467, 470, 501, 508, 559, 573, 579, 601, 630, 638, 675, 692, 706, 716, 738, 745, 777, 801, 801], "ζ = 1/2*": [66, 80, 140, 151, 167, 173, 180, 183, 190, 208, 217, 233, 235, 238, 244, 250, 263, 266, 278, 291, 294, 304, 314, 335, 339, 342, 347, 355, 364, 383, 383, 390, 398, 399, 409, 413, 428, 431, 443, 457, 462, 466, 481, 501, 510, 552, 575, 577, 584, 642, 644, 669, 695, 701, 713, 746, 752, 772, 795, 805], "ζ = 1": [60, 121, 129, 145, 151, 152, 159, 173, 179, 197, 205, 219, 229, 236, 246, 264, 269, 279, 292, 295, 298, 310, 327, 335, 335, 344, 351, 355, 358, 371, 371, 379, 391, 404, 425, 429, 436, 437, 439, 449, 458, 465, 478, 499, 514, 514, 573, 586, 587, 642, 656, 668, 698, 700, 708, 747, 760, 767, 785, 818]}, "(0, ζ, 0)": {"ζ = 0": [0, 0, 0, 129, 167, 168, 177, 195, 198, 205, 212, 231, 235, 236, 244, 252, 257, 258, 268, 296, 299, 321, 323, 326, 342, 351, 361, 373, 379, 383, 392, 399, 406, 408, 411, 412, 423, 435, 440, 440, 460, 467, 469, 501, 508, 548, 573, 578, 593, 630, 638, 675, 692, 707, 712, 738, 745, 777, 796, 808], "ζ = 1/2*": [48, 68, 132, 133, 140, 160, 174, 187, 193, 207, 207, 216, 224, 227, 250, 253, 267, 274, 283, 300, 302, 312, 316, 327, 349, 349, 358, 364, 366, 372, 378, 392, 396, 401, 422, 423, 425, 438, 442, 450, 455, 459, 472, 507, 513, 527, 572, 580, 591, 640, 648, 672, 694, 703, 710, 740, 753, 774, 790, 813], "ζ = 1": [60, 121, 129, 145, 151, 152, 159, 173, 179, 197, 205, 219, 229, 236, 246, 264, 269, 279, 292, 295, 298, 310, 327, 335, 335, 344, 351, 355, 358, 371, 371, 379, 391, 404, 425, 429, 436, 437, 439, 449, 458, 465, 478, 499, 514, 514, 573, 586, 587, 642, 656, 668, 698, 700, 708, 747, 760, 767, 785, 818]}, "(0, 0, ζ)": {"ζ = 0": [0, 0, 0, 129, 167, 177, 177, 198, 202, 203, 212, 233, 236, 237, 241, 252, 255, 258, 268, 290, 296, 299, 326, 329, 332, 351, 368, 373, 379, 382, 383, 397, 399, 406, 411, 421, 432, 435, 436, 440, 460, 464, 470, 492, 501, 559, 573, 579, 595, 638, 647, 675, 706, 712, 715, 716, 738, 745, 801, 848], "ζ = 1/4*": [64, 66, 129, 157, 165, 168, 168, 192, 204, 209, 210, 226, 236, 244, 247, 251, 257, 267, 270, 298, 299, 306, 333, 337, 346, 348, 360, 364, 365, 374, 382, 389, 394, 404, 408, 420, 420, 434, 444, 455, 463, 475, 487, 502, 506, 524, 568, 571, 584, 620, 651, 662, 714, 716, 721, 730, 733, 737, 806, 841], "ζ = 1/2": [111, 111, 125, 125, 160, 160, 185, 185, 207, 207, 234, 234, 248, 248, 254, 254, 280, 280, 302, 302, 313, 313, 316, 316, 342, 342, 350, 350, 370, 370, 379, 379, 386, 386, 416, 416, 431, 431, 461, 461, 475, 475, 508, 508, 513, 513, 563, 563, 577, 577, 653, 653, 722, 722, 722, 722, 735, 735, 824, 824]}}, "density_of_states": {"bin_width_cm-1": 50, "percent_of_modes": [0, 1, 4, 8, 11, 9, 10, 12, 10, 8, 4, 5, 3, 2, 8, 2, 3]}, "mean_frequency_cm-1": 405, "mean_frequency_by_element_cm-1": {"Sc": 278, "Al": 483, "O": 456}, "debye_temperature_of_the_mean_frequency_K": 777, "widest_gap_cm-1": 17, "branch_groups": [{"branches": 52, "range_cm-1": [0, 675], "kinetic_energy_percent": {"O": 58, "Sc": 34}}, {"branches": 6, "range_cm-1": [692, 777], "kinetic_energy_percent": {"O": 75, "Al": 23}}, {"branches": 2, "range_cm-1": [785, 848], "kinetic_energy_percent": {"O": 59, "Al": 37}}], "zero_point_energy_meV_per_atom": 75.3, "vibrational_free_energy_meV_per_atom": {"50 K": 75, "100 K": 75, "200 K": 69, "298 K": 56, "600 K": -16, "1000 K": -167}, "vibrational_entropy_J_per_K_mol_atoms": {"50 K": 0.4, "100 K": 2.5, "200 K": 9.0, "298 K": 15.3, "600 K": 29.9, "1000 K": 41.9}, "isochoric_heat_capacity_J_per_K_mol_atoms": {"50 K": 1.2, "100 K": 5.5, "200 K": 13.6, "298 K": 18.1, "600 K": 22.8, "1000 K": 24.1}, "isochoric_specific_heat_at_298_K_J_per_g_K": 0.7, "mean_on_site_force_constant_N_per_m": {"Sc": 245, "Al": 458, "O": 226}, "rms_displacement_along_one_axis_at_298_K_Å": {"Sc": 0.065, "Al": 0.064, "O": 0.074}, "rms_displacement_along_one_axis_at_0_K_Å": {"Sc": 0.041, "Al": 0.043, "O": 0.053}, "rms_displacement_by_axis_at_298_K_Å": {"Sc": {"a": 0.064, "b": 0.069, "c": 0.063}, "Al": {"a": 0.072, "b": 0.064, "c": 0.055}, "O": {"a": 0.077, "b": 0.074, "c": 0.07}}}, "structure": {"cell": {"a": 8.264, "b": 10.385, "c": 5.065}, "sites": [["Sc", "4a", 0, 0.1003, 0], ["Sc", "8b", 0.192, 0.3962, 0.0557], ["Al", "4a", 0, 0.3023, 0.585], ["O", "4a", 0, 0.2861, 0.2408], ["O", "4a", 0, 0.4574, 0.7288], ["O", "8b", 0.1595, 0.2305, 0.7631], ["O", "8b", 0.1618, 0.0227, 0.2779]], "relaxed_in": "r²SCAN", "starting_structure": "a calculated one from the Alexandria database"}, "ground_state": {"method": "r²SCAN", "program": "dft", "energy_above_hull_meV_per_atom": 73, "magnetic_order": "none"}, "notes_on_the_results": {"notes": ["The zone's boundary is listed only where a wave doubles the cell. The softest mode there has 46% of its kinetic energy on O, 39% on Sc and 14% on Al, and moves the atoms mostly along a. O moves furthest.", "The remaining notes are on the crystal's structure and ground state.", "The crystal lies 73 meV per atom above another structure of this formula, one from Alexandria in space group R-3."]}, "run_times": {"this_property": ["r²SCAN single point, 35 runs (20 atoms, 64 k-points): 17 to 32 s each on 4 vCPUs (AMD EPYC), summing to 14 min.", "r²SCAN single point, 111 runs (40 atoms, 32 k-points): 11 to 22 s each on 16 vCPUs, summing to 32 min.", "r²SCAN DFPT permittivity and Born charges with their ground state (20 atoms, 48 k-points, further k-points of its own for the field's response): 11 s on 16 vCPUs (AMD EPYC).", "phonopy, phonon spectrum and thermal properties from given force constants (20 atoms): 5 s on 4 vCPUs (AMD EPYC).", "phonopy, phonon density of states from given force constants (20 atoms): 3 s on 4 vCPUs (AMD EPYC).", "phonopy, phonon dispersion from given force constants (20 atoms): 2 s on 4 vCPUs (AMD EPYC).", "Together these used 9.5 vCPU-hours."]}}